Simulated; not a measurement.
{"formula": "Ni3VSb2(PO4)6", "space_group": "R3", "property": "refractive index and optical absorption", "method": {"name": "r²SCAN+U by independent particles, moved to HSE06's gap, without excitons, local fields, phonons or spin–orbit coupling", "program": "dft", "known_error": "We have no test on magnets, and in our tests on 54 other crystals with direct gaps over 1.2 eV, it missed the refractive index measured below the gap by 3% on average."}, "notes": ["HSE06 can hold up moments and open a false gap in a compound that is really a metal, as many with one d electron or a mixed valence are.", "The onsets share the error of HSE06's gap. In our tests on 44 magnetic insulators of 3d metals, HSE06 missed the measured gap, mostly an edge of absorption, by 0.7 eV on average, and was usually too wide.", "The remaining notes are on the crystal's structure and ground state.", "In our tests on oxides of divalent Mn or Ni, the gap in r²SCAN with a U was mostly too narrow, by up to 1.8 eV.", "r²SCAN+U can choose the wrong magnetic order, or give one to a crystal that really has none."], "caution": "Some of these results are doubtful; see the notes after them.", "structure": {"cell": {"a": 8.561, "c": 21.573}, "sites": [["Ni", "3a", 0, 0, 0], ["Ni", "3a", 0, 0, 0.1989], ["Ni", "3a", 0, 0, 0.4937], ["V", "3a", 0, 0, 0.7036], ["Sb", "3a", 0, 0, 0.3513], ["Sb", "3a", 0, 0, 0.8667], ["P", "9b", 0.0384, 0.6653, 0.7599], ["P", "9b", 0.0486, 0.3778, 0.2635], ["O", "9b", -0.0097, 0.1982, 0.5366], ["O", "9b", 0.0085, 0.1858, 0.6541], ["O", "9b", 0.0139, 0.836, 0.7539], ["O", "9b", 0.0281, 0.811, 0.035], ["O", "9b", 0.0249, 0.1871, 0.2731], ["O", "9b", 0.1344, 0.6874, 0.8203], ["O", "9b", 0.1591, 0.6619, 0.0926], ["O", "9b", 0.1681, 0.4799, 0.5962]], "relaxed_in": "r²SCAN+U (U = 2.4 eV on Ni and 1 eV on V)", "starting_structure": "a calculated one from the Materials Project"}, "values": {"refractive_index_at_long_wavelengths": 2.13, "electronic_permittivity": 4.55, "refractive_index_at_589_nm": 2.23, "refractive_index_at_589_nm_by_polarisation": {"across c": 2.15, "along c": 2.4}, "birefringence_at_long_wavelengths": 0.128, "birefringence_at_589_nm": 0.258, "abbe_number": null, "onset_of_direct_absorption_at_1_per_μm_eV": 1.23, "onset_above_band_gap_eV": 0.06, "onset_of_direct_absorption_at_10_per_μm_eV": 1.95, "direct_absorption_at_589_nm_per_μm": 5.8, "efficiency_of_an_ideal_solar_cell_0.5_μm_thick_by_direct_absorption_percent": 25.2}, "ground_state": {"method": "r²SCAN+U", "program": "dft", "energy_above_hull_meV_per_atom": 122, "magnetic_order": "antiferromagnetic"}, "notes_on_the_results": {"notes": ["Every transition is moved up by 0.70 eV, which makes the least direct gap 1.23 eV, as in HSE06. The band gap in HSE06 is 1.17 eV, and without phonons nothing is absorbed between the two.", "The transition across r²SCAN+U's least direct gap is weak: its Kane energy 2|p|²/m is 0.09 eV, as a mean over polarisations (0.00 across c and 0.28 along c). No transition at that point up to 3.0 eV higher has a mean Kane energy of 1 eV.", "The polarisations' onsets lie close together: their spread, from where one reaches 1 per μm to where all do, is 0.03 eV.", "Up to 8 eV, the mean ε₂, smoothed by 0.1 eV, has peaks of 3.2 at 2.8 eV, 2.1 at 5.0 eV and 1.9 at 6.3 eV.", "Light of 589 nm lies above the direct gap, so the index there is the real part of a complex one, which we haven't tested and which can change fast with the wavelength. The mean index doesn't rise from 656 nm to 486, where it is 2.42 and 2.09, so it has no Abbe number.", "Sunlight (AM1.5G) offers 41.4 mA/cm² above the band gap of 1.17 eV, of which a film 500 nm thick on a mirror, with no reflection at its front, absorbs 31.4 by direct transitions. With only the radiative loss of a perfect absorber with that gap, a film's efficiency would be 25.2%. That is as uncertain as the absorption near the edge.", "The shift exceeds the gap that it corrects, so the strength of the absorption near the edge is uncertain. Where that absorption is strong, the index is uncertain too, even at long wavelengths. In a magnet one shift for all transitions is crude, and those within an ion's own shell, which colour many such crystals, are missing. If p, d or f levels of Sb form a band edge, spin–orbit coupling mixes them, which can brighten a weak or forbidden transition, though not one that parity forbids."]}, "run_times": {"this_property": ["HSE06 single point with band energies (72 atoms, 4 k-points, bands at 3 k-points, spin-polarised): 2.6 min on 32 vCPUs (Intel Xeon).", "r²SCAN+U single point with independent-particle optics (72 atoms, 49 k-points, 512 bands, k·p interpolation between the k-points, spin-polarised): 4.1 min on 16 vCPUs (AMD EPYC).", "r²SCAN+U single point with independent-particle optics (72 atoms, 49 k-points, 1 k-point for the optics, 130 empty bands, spin-polarised): 3.1 min on 16 vCPUs (AMD EPYC).", "Together these used 3.3 vCPU-hours."]}}